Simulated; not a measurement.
{"formula": "GaAl2N3", "space_group": "Cm", "property": "point defect", "of": {"defect": "N on Ga's site", "site": ["Ga", "2a", 0, 0, 0]}, "method": {"name": "HSE06 supercell at one k-point, with the atoms held where r²SCAN left them after a search in PBEsol, and corrected for its size", "program": "VASP 6.6.1, with our DFT code for the band gap and the permittivities, and pydefect 0.10.1 for the correction", "known_error": "This sort of defect wasn't checked systematically, but donors' levels deeper than 0.1 eV were 0.3 eV from measured ones on average, and anion vacancies' 0.5 eV."}, "notes": ["VASP then ran HSE06 on six of the defect's structures and on the perfect cell, with the atoms held. Those are the states that were stable in r²SCAN or might become so, and the hybrid hasn't tested any other charge. The valence-band top is the perfect cell's highest level, moved by r²SCAN's step from its k-point to the true top, and the gap of 4.7 eV is HSE06's by our DFT code.", "Only the nearest neighbours are listed, so longer bonds may be left out.", "The remaining notes are on the crystal's structure and ground state.", "The gap in r²SCAN is typically 20 to 30% too narrow, by our tests."], "caution": "Some of these results are doubtful; see the notes after them.", "structure": {"cell": {"a": 11.475, "b": 3.131, "c": 7.414, "beta": 104.81}, "sites": [["Ga", "2a", 0, 0, 0], ["Ga", "2a", 0.3325, 0, 0.6641], ["Al", "2a", 0.0556, 0, 0.6086], ["Al", "2a", 0.3866, 0, 0.2773], ["Al", "2a", 0.6655, 0, 0.3325], ["Al", "2a", 0.7208, 0, 0.945], ["N", "2a", 0.1281, 0, 0.8691], ["N", "2a", 0.1785, 0, 0.4785], ["N", "2a", 0.4621, 0, 0.5367], ["N", "2a", 0.5144, 0, 0.1574], ["N", "2a", 0.7913, 0, 0.2067], ["N", "2a", 0.8451, 0, 0.8202]], "relaxed_in": "r²SCAN", "starting_structure": "a calculated one from the Materials Project"}, "values": {"host_band_gap_eV": 4.68, "stable_charges": null, "transition_levels": [{"charges": "+2/+1", "above_valence_band_eV": 1.04, "below_conduction_band_eV": 3.64}, {"charges": "+1/0", "above_valence_band_eV": 2.19, "below_conduction_band_eV": 2.5}, {"charges": "0/-1", "above_valence_band_eV": 2.87, "below_conduction_band_eV": 1.81}, {"charges": "-1/-3", "above_valence_band_eV": null, "below_conduction_band_eV": null}]}, "ground_state": {"method": "r²SCAN", "program": "our DFT code", "energy_above_hull_meV_per_atom": 6, "magnetic_order": "none"}, "notes_on_the_results": {"notes": ["Charges from +2 to −4 were calculated, in a supercell of 96 atoms whose images lie 9.7 Å apart. There, at one mean-value k-point, away from Γ, VASP relaxed 26 defect structures with PBEsol, and then, with r²SCAN, the best at each charge that the defect held. A relaxation stops, often at its first step in the second functional, once it is predicted to gain under 4 meV more in the first or 8 meV in the second, and that gain is counted. One that runs out of steps may have up to 50 meV left. The size correction (after Kumagai and Oba) uses a static permittivity of 8.3 to 9.5 by axis. Of two sites it is on the one that is lowest at a charge of +2, by 0.03 eV in PBEsol. Its other charges were started only there, and on another site its levels may differ.", "The study in r²SCAN has these doubts. The closed shell at a charge of −2 came out unstable beside a stable open one, from whose structure it wasn't started. So a lower form or spin of it may have been missed, and its energy and levels aren't settled. The hybrid ran only on its structures, so a level beside a charge of −2 isn't settled here either.", "As the Fermi level rises through the gap, the defect's charge seems to go from +2 to +1, then 0, then −1, then −3. (+2/+1) lies 1.04 eV above the valence-band top and 3.64 eV below the conduction-band bottom. (+1/0) lies 2.19 eV above the valence-band top and 2.50 eV below the conduction-band bottom. (0/−1) lies 2.87 eV above the valence-band top and 1.81 eV below the conduction-band bottom. (−1/−3) isn't settled, and came out 3.68 eV above the valence-band top and 1.00 eV below the conduction-band bottom. It takes more than one electron at once (negative U), and there the charge −2 lies 0.10 eV higher.", "Counting from the valence-band top, the study from r²SCAN's energies, in the same gap, has (+2/+1) at 0.95 eV; (+1/0) at 2.31 eV; (0/−1) at 2.76 eV; (−1/−3) at 3.70 eV. Not all of that study's levels are settled.", "At a charge of +2, it has 4 N at 1.53 to 1.61 Å, where Ga had 4 N at 1.93 to 1.96 Å. At a charge of +1, with one unpaired electron and 81% of the atoms' spin on two N, it has 3 N at 1.49 Å, where Ga had 4 N at 1.93 to 1.96 Å (of which 1 N is now 2.42 Å away), and lies 0.3 Å off the site. At a charge of 0, it has 3 N at 1.54 Å, where Ga had 4 N at 1.93 to 1.96 Å (of which 1 N is now 2.66 Å away), and lies 0.3 Å off the site. At a charge of −1, with one unpaired electron and 67% of the atoms' spin on one N, it has 2 N at 1.47 Å, where Ga had 4 N at 1.93 to 1.96 Å (of which 2 N are now 2.52 to 3.01 Å away), and lies 1.0 Å off the site. At a charge of −3, with one unpaired electron and 66% of the atoms' spin on one N, it has 1 N at 1.41 Å, where Ga had 4 N at 1.93 to 1.96 Å (of which 3 N are now 2.59 to 3.24 Å away), and lies 1.4 Å off the site.", "At a charge of −3, HSE06 leaves a force of 0.7 eV/Å, net of any in the perfect cell, on an atom, so that state might gain up to some tenths of an eV by relaxing.", "HSE06 often makes so wide a gap too narrow, by a few tenths of an eV or, in the widest, by over 2 eV, so levels may lie further from one edge or both than is given, and one just inside the true gap may be missed."]}, "run_times": {"this_property": ["Our DFT code, r²SCAN single point (12 atoms, 81 k-points): 15 s on 4 vCPUs (AMD EPYC 7R13).", "Our DFT code, HSE06 single point (12 atoms, 48 k-points): 28 s on 16 vCPUs (AMD EPYC).", "Our DFT code, r²SCAN single point with band energies (12 atoms, 162 k-points, bands at 4 k-points): 13 s on 4 vCPUs (AMD EPYC).", "Our DFT code, r²SCAN DFPT Γ-point phonons, permittivity and Born charges with their ground state (12 atoms, 81 k-points, further k-points of its own for the field's response): 54 s on 4 vCPUs (Intel Xeon 6975P-C).", "pydefect, finite-size charge corrections, 32 runs: 2 to 4 s each on 4 vCPUs (AMD EPYC), summing to 86 s.", "Its runs, timed or not, include those on the perfect crystal, and the semilocal search for the defect's structures."]}}